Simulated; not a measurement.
{"material": "amorphous SiO₂/largely crystalline HfO₂ with an oxide layer of 50% Al and 50% P", "family": "dipole layers between amorphous silica and largely crystalline hafnia", "design": {"dopant": "P", "codopant": "Al", "share": 50}, "added_cations_1e14_per_cm2": {"Al": 3.63, "P": 3.63}, "method": "Learned potentials made this structure. NEP89 quenched the two films, and PET-MAD relaxed them, and then, with every mass set to 25 u, melted the middle of the stack at 5000 K, held it at 3200 K for 4.5 ps, cooled it to 1400 K in 9 ps and then to 100 K, and relaxed it. r²SCAN at 500 eV (PAW, Γ point, dipole correction) then relaxed it for up to 12 steps, towards 0.12 eV/Å. Atoms tagged 0 stayed where the potentials put them, and those tagged 2 moved as one body. The undoped stacks' and crystalline oxides' values were calculated beforehand in the DFT code, with the same PAW files. A threshold shift is the vacuum step of a blank, which is the same stack with a layer of HfO₂, less this stack's. In trials with P alone, no chain of bonds joined the silica to the hafnia in 3 of 16 cells. The shift of such a cell is that of two separate faces with the oxide between them, and not of a bonded gate stack.", "check_against_measurements": "This method missed its check: for six elements, differences between mean shifts were 0.32 V off, where 0.25 was allowed and predicting no change gives 0.44. That supports a large change's direction, and not its size. The other quantities are unchecked. Measured with Al alone, in other stacks: +40 mV for each 10¹⁴/cm² (Suarez-Segovia et al., IEEE Electron Device Letters), and +0.12 V for 0.56 nm of its oxide (Zheng et al., IEEE Transactions on Electron Devices, 2022). No measured shift was compared for P.", "limits": "There is no silicon channel, gate metal or fixed charge, and the layer was put at the interface by hand. The potentials have no explicit long-range electrostatics. PET-MAD's energies favour large dipoles more than r²SCAN's do, so it probably exaggerates differences between layers. The slab's free faces can set its gap. The melt's height is fixed by an assumed volume for each oxide, which the added thickness mostly repeats.", "note": "This is one small glass. Its step scatters from glass to glass by 0.6 to 1.2 V, depending on the layer, so only the mean of many is a prediction. A state's shares are as the DFT code divides it among the atoms, and another division would give other shares.", "zero_of_the_shifts": "The blank only adds HfO₂ to HfO₂, which should shift nothing, yet its vacuum step lies 0.26 ± 0.05 V from that of the stack with no layer, for an unknown cause. So the zero of these shifts is unsure by about that much, and those from the blank were mostly more negative than the measured ones. This layer's mean shift is negative from the blank and positive from the stack with no layer, so the calculation doesn't show which way it moves a threshold.", "threshold_shift_of_all_cells_V": {"mean": -0.025, "standard_error": 0.11, "cells": 124, "mean_from_the_stack_with_no_layer": 0.246}, "r2SCAN": {"vacuum_step_hafnia_less_silica_eV": -1.783, "slab_gap_eV": 4.008, "highest_filled_state_shares": {"Si": 0.03, "O": 0.95, "Hf": 0.0, "P": 0.0, "Al": 0.01}, "lowest_empty_state_shares": {"Si": 0.0, "O": 0.4, "Hf": 0.6, "P": 0.0, "Al": 0.0}, "threshold_shift_V": -0.359, "largest_force_left_eV_per_angstrom": 0.113, "dopants": {"Al": {"effective_coordination_number": 4.51, "oxygen_bond_angstrom": 1.825, "share_of_its_oxygens_on_Si": 0.42, "share_of_its_oxygens_on_Hf": 0.37}, "P": {"effective_coordination_number": 3.91, "oxygen_bond_angstrom": 1.54, "share_of_its_oxygens_on_Si": 0.13, "share_of_its_oxygens_on_Hf": 0.47}}, "Si_O_Si_bridges": 40, "oxygens_on_one_Si": 16, "O_O_bonds": 0}, "structure_from_the_learned_potentials": {"cell_angstrom": [10.5, 10.5, 30.0], "elements": "Si Si O O O Si O Si Si O O Si O O Si O O O O O O Si O O Si Si Si Si O O O Si O O O O Si O Si O O O O O Si O O O Si O O Si O Si O O Si O O O Si O Si O O O O O Si O Si O Hf O Hf O O O O O O O O O Hf Hf Hf Hf O O O O O O O Hf Hf Hf O O O O O Hf Hf O O O O Hf O Hf O O O Hf O Hf Hf O Hf O O Hf O O O O Hf Hf Hf O Hf O O O O O Hf O Hf O O O O P Al Al O O O O O O O O P O O Al O P O O Al P O O", "tags": "110100111011100001001011010000100110001000000011011111000101111100111011111111111121212121222112112221222221222212122122121212212121112121111222111111111111111111111111", "positions_angstrom": [[0.773, 8.91, 17.818], [5.883, 7.671, 9.81], [6.332, 1.3, 5.468], [9.857, 8.496, 14.547], [5.314, 8.679, 8.676], [4.929, 1.329, 6.322], [4.831, 1.819, 12.136], [7.252, 2.714, 10.079], [9.921, 0.111, 12.271], [9.841, 3.925, 7.195], [5.638, 3.014, 9.912], [1.988, 2.953, 14.848], [0.717, 3.886, 11.786], [1.359, 10.039, 5.715], [8.41, 9.022, 7.662], [3.289, 8.158, 5.895], [5.456, 6.79, 6.691], [7.197, 3.066, 11.695], [3.045, 9.826, 7.908], [9.927, 9.384, 7.233], [4.68, 6.663, 10.29], [8.284, 3.799, 7.657], [2.408, 1.856, 10.975], [2.957, 2.273, 13.754], [10.483, 0.13, 6.36], [0.389, 8.046, 13.393], [7.74, 1.018, 6.242], [6.879, 6.454, 7.386], [4.402, 2.863, 6.402], [0.426, 1.409, 7.23], [10.443, 1.325, 11.312], [3.821, 6.833, 6.674], [3.861, 0.31, 5.632], [4.918, 4.569, 12.106], [3.258, 6.343, 16.062], [8.003, 7.577, 7.057], [0.567, 2.962, 7.621], [3.082, 6.84, 8.152], [0.915, 2.568, 10.825], [7.867, 2.301, 7.229], [8.279, 9.181, 9.254], [9.19, 0.723, 5.489], [6.716, 6.516, 9.005], [3.444, 5.372, 6.048], [4.472, 10.071, 8.681], [1.948, 3.514, 7.047], [3.445, 3.687, 15.598], [4.19, 0.076, 10.193], [2.856, 9.693, 6.277], [9.797, 0.598, 13.804], [7.407, 1.058, 9.894], [3.526, 5.829, 9.335], [6.481, 8.78, 10.868], [3.251, 4.866, 16.756], [8.104, 3.951, 9.249], [0.556, 2.949, 9.239], [3.469, 4.04, 6.997], [0.238, 9.169, 12.181], [7.447, 10.14, 7.024], [8.425, 10.185, 11.8], [5.534, 3.228, 11.555], [3.271, 10.155, 12.562], [1.096, 4.956, 13.012], [4.645, 5.089, 17.644], [3.98, 4.497, 8.502], [5.157, 0.792, 7.855], [2.589, 5.534, 10.561], [0.856, 3.998, 14.375], [3.618, 0.9, 11.48], [7.414, 4.981, 6.961], [7.591, 9.999, 10.462], [0.288, 6.435, 13.022], [8.968, 9.292, 19.194], [2.001, 9.489, 16.977], [7.488, 1.313, 20.405], [5.766, 7.934, 20.87], [7.061, 9.929, 14.935], [0.768, 7.403, 18.424], [9.769, 9.349, 17.203], [9.316, 7.785, 20.663], [7.36, 8.025, 18.903], [9.227, 0.217, 20.594], [2.325, 9.591, 24.523], [4.386, 7.597, 18.758], [2.323, 2.907, 22.998], [5.768, 3.847, 18.95], [5.822, 8.156, 23.003], [8.933, 10.146, 15.286], [4.073, 6.753, 22.517], [5.911, 2.694, 20.732], [9.324, 9.587, 24.528], [7.573, 9.275, 22.711], [2.322, 1.531, 24.47], [2.537, 0.069, 20.902], [2.182, 2.676, 20.889], [4.075, 0.242, 24.095], [2.76, 0.799, 17.187], [4.888, 7.096, 16.849], [2.324, 6.782, 24.473], [0.573, 9.274, 22.708], [0.576, 6.754, 22.517], [6.237, 2.67, 17.344], [0.573, 4.025, 22.705], [5.823, 2.908, 22.998], [7.574, 0.24, 24.096], [2.321, 4.34, 24.524], [7.572, 6.755, 22.517], [4.188, 0.256, 18.64], [4.072, 1.504, 22.514], [7.574, 5.491, 24.097], [0.576, 1.503, 22.512], [9.324, 2.907, 22.997], [2.288, 7.757, 20.862], [5.825, 4.336, 24.527], [5.762, 0.181, 20.665], [4.073, 5.491, 24.099], [7.575, 1.503, 22.513], [5.656, 9.342, 19.097], [0.574, 5.49, 24.096], [9.324, 6.778, 24.471], [0.891, 0.908, 20.469], [4.074, 4.025, 22.71], [5.676, 5.389, 20.367], [9.324, 8.157, 23.002], [7.408, 0.053, 18.771], [4.077, 9.277, 22.706], [9.324, 1.527, 24.466], [2.054, 4.37, 17.629], [2.325, 8.158, 23.001], [3.988, 1.368, 20.391], [0.574, 0.242, 24.094], [5.43, 9.046, 16.972], [3.969, 6.561, 20.437], [8.059, 3.12, 19.151], [5.823, 9.585, 24.532], [4.387, 0.915, 15.749], [9.324, 4.338, 24.525], [7.856, 4.181, 16.185], [7.375, 6.606, 20.303], [9.448, 2.69, 20.942], [0.77, 6.642, 20.269], [5.825, 1.525, 24.465], [7.574, 4.025, 22.708], [5.821, 6.776, 24.473], [8.184, 1.686, 16.029], [9.294, 3.781, 19.844], [3.696, 5.865, 11.954], [4.464, 2.375, 14.69], [2.345, 5.314, 20.102], [4.322, 8.937, 14.507], [1.71, 1.68, 18.705], [0.134, 3.928, 19.177], [8.98, 5.178, 20.427], [9.067, 6.292, 16.921], [6.176, 2.807, 14.87], [2.62, 5.342, 13.191], [7.134, 2.758, 16.091], [7.173, 5.404, 18.336], [0.552, 9.742, 19.227], [2.08, 3.566, 19.216], [6.613, 6.366, 16.121], [3.363, 8.767, 13.312], [3.857, 7.656, 12.423], [3.932, 3.033, 19.099], [5.423, 9.967, 15.472], [7.765, 5.643, 16.877], [1.968, 8.413, 13.885], [1.592, 1.856, 15.951]]}, "structure_after_r2SCAN": {"cell_angstrom": [10.5, 10.5, 30.0], "elements": "Si Si O O O Si O Si Si O O Si O O Si O O O O O O Si O O Si Si Si Si O O O Si O O O O Si O Si O O O O O Si O O O Si O O Si O Si O O Si O O O Si O Si O O O O O Si O Si O Hf O Hf O O O O O O O O O Hf Hf Hf Hf O O O O O O O Hf Hf Hf O O O O O Hf Hf O O O O Hf O Hf O O O Hf O Hf Hf O Hf O O Hf O O O O Hf Hf Hf O Hf O O O O O Hf O Hf O O O O P Al Al O O O O O O O O P O O Al O P O O Al P O O", "tags": "110100111011100001001011010000100110001000000011011111000101111100111011111111111121212121222112112221222221222212122122121212212121112121111222111111111111111111111111", "positions_angstrom": [[0.39, 8.985, 17.55], [5.868, 7.658, 9.808], [6.332, 1.3, 5.468], [9.616, 8.524, 14.298], [5.314, 8.679, 8.676], [4.929, 1.329, 6.322], [4.695, 1.858, 12.252], [7.225, 2.719, 10.086], [9.874, 0.152, 12.195], [9.841, 3.925, 7.195], [5.593, 2.995, 9.966], [1.667, 2.965, 14.671], [0.652, 3.899, 11.69], [1.359, 10.039, 5.715], [8.41, 9.022, 7.662], [3.289, 8.158, 5.895], [5.456, 6.79, 6.691], [7.166, 3.052, 11.716], [3.045, 9.826, 7.908], [9.927, 9.384, 7.233], [4.676, 6.632, 10.284], [8.284, 3.799, 7.657], [2.378, 1.816, 10.886], [2.549, 2.271, 13.517], [10.483, 0.13, 6.36], [0.219, 8.07, 13.218], [7.74, 1.018, 6.242], [6.879, 6.454, 7.386], [4.402, 2.863, 6.402], [0.426, 1.409, 7.23], [10.397, 1.346, 11.239], [3.821, 6.833, 6.674], [3.861, 0.31, 5.632], [4.846, 4.555, 12.142], [2.84, 6.37, 15.746], [8.003, 7.577, 7.057], [0.567, 2.962, 7.621], [3.082, 6.84, 8.152], [0.897, 2.565, 10.787], [7.867, 2.301, 7.229], [8.279, 9.181, 9.254], [9.19, 0.723, 5.489], [6.716, 6.516, 9.005], [3.444, 5.372, 6.048], [4.472, 10.071, 8.681], [1.948, 3.514, 7.047], [3.142, 3.646, 15.38], [4.221, 0.085, 10.211], [2.856, 9.693, 6.277], [9.748, 0.651, 13.722], [7.376, 1.068, 9.878], [3.52, 5.825, 9.322], [6.463, 8.774, 10.86], [2.892, 4.904, 16.452], [8.104, 3.951, 9.249], [0.556, 2.949, 9.239], [3.469, 4.04, 6.997], [0.183, 9.22, 12.028], [7.447, 10.14, 7.024], [8.362, 10.217, 11.79], [5.512, 3.232, 11.603], [3.228, 10.136, 12.562], [0.95, 5.0, 12.896], [4.252, 5.204, 17.365], [3.98, 4.497, 8.502], [5.157, 0.792, 7.855], [2.552, 5.523, 10.518], [0.595, 4.09, 14.247], [3.557, 0.882, 11.462], [7.414, 4.981, 6.961], [7.555, 10.0, 10.439], [0.159, 6.476, 12.816], [8.587, 9.382, 18.931], [1.651, 9.519, 16.728], [7.08, 1.401, 20.111], [5.347, 8.003, 20.568], [6.793, 9.975, 14.623], [0.306, 7.487, 18.162], [9.397, 9.452, 16.921], [8.925, 7.883, 20.414], [7.001, 8.096, 18.656], [8.836, 0.312, 20.317], [1.91, 9.679, 24.22], [3.97, 7.689, 18.434], [1.908, 2.995, 22.694], [5.376, 3.945, 18.632], [5.408, 8.244, 22.7], [8.662, 10.167, 15.031], [3.658, 6.841, 22.214], [5.502, 2.782, 20.433], [8.91, 9.675, 24.224], [7.158, 9.363, 22.407], [1.908, 1.619, 24.167], [2.128, 0.163, 20.637], [1.764, 2.774, 20.583], [3.66, 0.33, 23.792], [2.447, 0.819, 16.894], [4.448, 7.226, 16.485], [1.909, 6.87, 24.169], [0.159, 9.362, 22.404], [0.162, 6.842, 22.213], [5.854, 2.755, 17.037], [0.158, 4.113, 22.401], [5.409, 2.996, 22.694], [7.16, 0.328, 23.793], [1.906, 4.428, 24.221], [7.157, 6.843, 22.214], [3.834, 0.321, 18.361], [3.658, 1.592, 22.21], [7.159, 5.579, 23.793], [0.161, 1.591, 22.208], [8.909, 2.995, 22.694], [1.885, 7.832, 20.562], [5.41, 4.424, 24.223], [5.366, 0.27, 20.399], [3.658, 5.579, 23.795], [7.16, 1.591, 22.21], [5.279, 9.401, 18.846], [0.16, 5.578, 23.792], [8.909, 6.866, 24.167], [0.501, 1.002, 20.169], [3.659, 4.113, 22.406], [5.277, 5.48, 20.05], [8.909, 8.245, 22.698], [7.024, 0.123, 18.509], [3.662, 9.365, 22.403], [8.909, 1.615, 24.163], [1.672, 4.425, 17.308], [1.91, 8.246, 22.697], [3.58, 1.453, 20.082], [0.16, 0.33, 23.79], [5.191, 9.131, 16.767], [3.552, 6.641, 20.108], [7.633, 3.219, 18.857], [5.408, 9.673, 24.228], [4.086, 0.906, 15.405], [8.91, 4.426, 24.221], [7.475, 4.263, 15.877], [6.984, 6.668, 20.008], [9.021, 2.798, 20.651], [0.347, 6.727, 20.004], [5.41, 1.613, 24.161], [7.16, 4.113, 22.404], [5.406, 6.864, 24.169], [7.831, 1.758, 15.762], [8.908, 3.834, 19.5], [3.607, 5.836, 11.93], [4.154, 2.347, 14.284], [1.906, 5.397, 19.781], [4.109, 8.766, 14.504], [1.437, 1.706, 18.427], [-0.278, 3.825, 18.786], [8.687, 5.278, 20.041], [8.628, 6.425, 16.513], [5.843, 2.855, 14.566], [2.48, 5.341, 13.124], [6.777, 2.827, 15.798], [6.806, 5.498, 18.018], [0.17, 9.841, 18.938], [1.693, 3.633, 18.889], [6.153, 6.418, 15.813], [3.194, 8.714, 13.247], [3.7, 7.639, 12.333], [3.546, 3.134, 18.812], [5.202, 10.017, 15.263], [7.348, 5.734, 16.542], [1.782, 8.417, 13.777], [1.219, 1.856, 15.73]]}, "run_times": ["melt and quench of 2 cells with the learned potential PET-MAD, 64 runs (168 atoms): 2,604 to 7,128 s each on 4 vCPUs (AMD EPYC, Intel Xeon).", "r²SCAN relaxation, 127 runs (168 atoms): 114 to 1,436 s each on 16 vCPUs (AMD EPYC, Intel Xeon).", "HSE06 single point, 4 runs (168 atoms): 409 to 771 s each on 16 vCPUs (AMD EPYC, Intel Xeon)."]}